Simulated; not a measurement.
{"formula": "KCoF3", "space_group": "Pm-3m", "property": "the elastic constants, and the bulk, shear and Young's moduli", "method": {"name": "small strains, starting from the crystal as relaxed in r²SCAN", "program": "VASP 6.6.1", "run_in": "r²SCAN", "as_run": ["VASP strained the relaxed crystal, in r²SCAN."], "in_general": "The cell is strained slightly along each independent direction, its atoms are relaxed, and the elastic constants are read from the stresses, in the ground state's own method and magnetic order. The moduli are Hill's means for a dense polycrystal at 0 K. They say how a perfect crystal gives at first, and nothing of when it yields or breaks. Our DFT code, VASP or ABINIT gives the forces and stresses, and our own scripts fit the constants to them. Outside our DFT code they also relax the atoms, and they correct VASP's stress for its cutoff."}, "notes": ["VASP strained the relaxed crystal, in r²SCAN."], "values": {"bulk_modulus_in_GPa": null, "shear_modulus_in_GPa": null, "Young's_modulus_in_GPa": null}, "structure": {"cell": {"a": 4.052}, "sites": [["K", "1a", 0, 0, 0], ["Co", "1b", 0.5, 0.5, 0.5], ["F", "3c", 0, 0.5, 0.5]], "relaxed_in": "r²SCAN", "starting_structure": "a measured one from the Crystallography Open Database"}, "notes_on_the_results": {"notes": ["Stiffness: no result. This state's structure is not its own minimum, so it has no elastic constants."]}}